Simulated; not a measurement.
{"formula": "Ba3AgSbO6", "space_group": "R-3c", "property": "spin–orbit splittings at the band edges", "method": {"name": "r²SCAN with spin–orbit coupling", "program": "dft", "known_error": "In our tests on 11 semiconductors with no atom heavier than tellurium, r²SCAN's split-off energies were typically 5% under the measured ones (in Carrier and Wei, arXiv:cond-mat/0403409), while its gaps are usually too narrow, and its spin splittings have had only one test against measurement (Sakano et al., arXiv:1205.3005)."}, "notes": ["The bands, and so the gap, were made self-consistent with spin–orbit coupling, with no atom moved.", "The crystal has an inversion, which with time reversal keeps every level twofold, so no band's spins are split.", "Coordinates of k are in the reciprocal axes of the conventional cell.", "The remaining notes are on the crystal's structure and ground state.", "r²SCAN puts Cu's and Ag's filled d levels too high, so such a compound's gap is typically 0.8 to 1.5 eV too narrow, and can close."], "structure": {"cell": {"a": 10.209, "c": 12.312}, "sites": [["Ag", "6a", 0, 0, 0.25], ["Ba", "18e", 0.3474, 0, 0.25], ["Sb", "6b", 0, 0, 0], ["O", "36f", 0.0161, 0.1686, 0.4051]], "relaxed_in": "r²SCAN", "starting_structure": "a guess, made by putting other elements into another crystal's structure, and relaxing or resizing it with learned potentials"}, "values": {"r²SCAN_gap_without_the_coupling_eV": 2.56, "r²SCAN_gap_with_the_coupling_eV": 2.54, "valence_top_at": "near k = (0.04, 0, 0.92)", "conduction_bottom_at": "Γ", "valence_spin_splitting_meV": 0, "valence_spin_splitting_coefficient_α_eV_Å": 0, "conduction_spin_splitting_meV": 0, "conduction_spin_splitting_coefficient_α_eV_Å": 0}, "ground_state": {"method": "r²SCAN", "program": "dft", "energy_above_hull_meV_per_atom": 0, "magnetic_order": "none"}, "notes_on_the_results": {"notes": ["Without the coupling, neither edge is a threefold level that lies clear of the other bands, so no split-off energy is given."]}, "run_times": {"this_property": ["r²SCAN+SOC single point with band energies (22 atoms, 32 k-points, with a search for the band edges over many further k-points): 20 s on 16 vCPUs (AMD EPYC)."]}}